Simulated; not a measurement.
{"formula": "GaAs", "space_group": "F-43m", "property": "a dopant's or impurity's charge states, levels and formation energy", "of": {"defect": "interstitial W"}, "series": ["Guests between the atoms in GaAs (F-43m)", "W between the atoms in different crystals"], "results": {"r²SCAN": {"method": {"name": "r²SCAN supercell at one k-point, searched from several starting structures in PBEsol, corrected for its size, and set against HSE06's band edges, with the energies of the states that are stable or nearly so from a larger supercell of 128 atoms at four k-points", "program": "VASP 6.6.1 for the supercells and the alignment of the band edges, and our DFT code for the host's permittivities, gap in HSE06 and competing phases, with our own scripts for the search, the relaxations and the size correction", "known_error": "As it's run here, against 10 measured levels of interstitials (all in Si or Ge), this method was 0.08 eV off on average, or 7% of the gap (18% at worst), where guessing mid-gap is 27% off. Any that it didn't find in the gap (2) count as at its edge. That passed our mark. As it's run here, against 33 measured levels of 4d and 5d metals on a site (21 in Si or Ge), this method was 0.18 eV off on average, or 14% of the gap (35% at worst), and mostly too high, where guessing mid-gap is 26% off. Any that it didn't find in the gap (5) count as at its edge. That passed our mark. The tests of the method as it's run here weren't blind: the calculation, and our rules for which values count, were refined after results on those cases had been seen, though nothing was fitted to them. Formation energies were checked only for 8 interstitial 3d metals in Si, and were 0.43 eV (16%) from measured ones on average, and mostly too low.", "formation_energies": "They are VASP's, all lowered by 0.03 eV, which is our DFT code's difference from it on single points at a charge of +1, each with its own elements. That is because VASP's PAW files here are lighter."}, "values": {"host_band_gap_in_HSE06_eV": 1.36, "stable_charges": [2, 1, 0], "transition_levels": [{"charges": "+2/+1", "above_valence_band_eV": 0.4, "below_conduction_band_eV": 0.96}, {"charges": "+1/0", "above_valence_band_eV": 0.83, "below_conduction_band_eV": 0.53}], "formation_energy_with_fermi_level_at_valence_band_top_eV": {"+4": 4.74, "+3": 3.96, "+2": 3.94, "+1": 4.34, "0": 5.17}, "formation_energy_with_fermi_level_in_mid_gap_eV": 5.01, "growth_for_these_energies": {"favours_the_defect": "most", "chemical_potentials_from_elements_at_0_K_eV": {"W": 0.0}, "in_equilibrium_with": ["elemental W"]}, "unpaired_electrons": {"+2": 2, "+1": 1, "0": 0}, "capture_of_a_carrier": {"check_of_the_relaxation_energy": {"method": "r²SCAN in VASP, on its own structures, corrected for each cell's size", "in_the_first_supercell_at_one_k_point_eV": 0.19, "in_128_atoms_with_four_k_points_eV": 0.15}, "charge_before": 0, "captures": "hole", "zero_phonon_line_eV": 0.83, "relaxation_energy_eV": 0.19, "mean_phonon_energy_meV": 20, "huang_rhys_factor": 9.3, "classical_barrier_to_nonradiative_capture_eV": 0.56, "emission_peak_if_radiative_eV": 0.64, "emission_width_at_300_K_eV": 0.24}}, "bader_charges": {"method": "Bader's partition of r²SCAN's density in our DFT code, on VASP's structures and spins, in units of e. They are usually much smaller than formal charges.", "by_the_cell's_charge": {"+2": {"guest": 0.67, "nearest_neighbours": [{"element": "Ga", "count": 4, "mean_charge": 0.69, "in_the_perfect_crystal": 0.77}, {"element": "As", "count": 6, "mean_charge": -0.77, "in_the_perfect_crystal": -0.77}]}, "+1": {"guest": 0.53, "nearest_neighbours": [{"element": "Ga", "count": 4, "mean_charge": 0.69, "in_the_perfect_crystal": 0.77}, {"element": "As", "count": 6, "mean_charge": -0.79, "in_the_perfect_crystal": -0.77}]}, "0": {"guest": 0.38, "nearest_neighbours": [{"element": "Ga", "count": 4, "mean_charge": 0.68, "in_the_perfect_crystal": 0.77}, {"element": "As", "count": 6, "mean_charge": -0.81, "in_the_perfect_crystal": -0.77}]}}}, "second_code": {"method": "Our DFT code repeated the stable states in r²SCAN as single points on VASP's structures and spins, with its own PAW files and its own energies of the elements. It then searched each for a lower electronic state, with the spin free and the atoms held. The structures, the band edges, any change in a larger supercell and any hydrogen-like estimate are taken from the first calculation, so those aren't checked.", "levels_above_valence_band": {"(+2/+1)": {"VASP_eV": 0.4, "dft_eV": 0.42, "difference_as_percent_of_the_gap": 1.8}, "(+1/0)": {"VASP_eV": 0.83, "dft_eV": 0.85, "difference_as_percent_of_the_gap": 1.5}}, "formation_energy_from_the_elements_in_mid_gap": {"VASP_eV": 5.04, "dft_eV": 5.01, "difference_as_percent": -0.6}, "search_by_charge": {"+2": "It found no state more than 0.05 eV lower.", "+1": "It found no state more than 0.05 eV lower.", "0": "It found no state more than 0.05 eV lower."}}, "g0w0": {"method": "Our DFT code ran G₀W₀ from r²SCAN, without spin–orbit coupling, on the host's own cell, with a k-mesh of 4×4×4, and on the defect's closed shells, with the supercell's 54 sites and one k-point. A closed shell's quasiparticle gives the level with the atoms held, and our own code corrects that for the cell's size, taking its charge as a point. VASP's energy of the relaxation that follows is added where an electron leaves, and subtracted where one arrives. A level that takes several electrons at once is the mean of its steps. These levels weren't converged in the cell's size or checked against measurements, and a d or f level can depend strongly on the functional from which G₀W₀ starts.", "host's_gap_eV": 1.41, "levels": {"(+1/0)": {"r²SCAN's_level_as_percent_of_HSE06's_gap": 61, "G₀W₀'s_level_above_its_valence_band_eV": 0.91, "as_percent_of_its_gap": 64, "steps": [{"from_charge": 0, "to_charge": 1, "G₀W₀'s_level_with_the_atoms_held_eV": 0.78, "r²SCAN's_relaxation_energy_eV": 0.18, "change_in_a_larger_supercell_eV": -0.06}]}}}}, "HSE06": {"method": {"name": "HSE06 supercell at one k-point, with the atoms relaxed from where r²SCAN left them after a search in PBEsol, and corrected for its size, with r²SCAN's changes of energy in a larger supercell of 128 atoms at four k-points", "program": "Our DFT code, after the semilocal runs in VASP 6.6.1, with our own scripts for the search, the relaxations and the size correction", "known_error": "As it's run here, against 9 measured levels of interstitials (all in Si or Ge), this method was 0.13 eV off on average, or 12% of the gap (28% at worst), where guessing mid-gap is 26% off. Any that it didn't find in the gap (2) count as at its edge. That missed our pass mark, since it lacked over a fifth of the levels. It gave no value for 1 more. As it's run here, against 33 measured levels of 4d and 5d metals on a site (21 in Si or Ge), this method was 0.12 eV off on average, or 10% of the gap (32% at worst), and mostly too high, where guessing mid-gap is 26% off. Any that it didn't find in the gap (6) count as at its edge. That passed our mark. The tests of the method as it's run here weren't blind: the calculation, and our rules for which values count, were refined after results on those cases had been seen, though nothing was fitted to them."}, "values": {"host_band_gap_eV": 1.36, "stable_charges": [3, 2, 1, 0], "transition_levels": [{"charges": "+3/+2", "above_valence_band_eV": 0.03, "below_conduction_band_eV": 1.33}, {"charges": "+2/+1", "above_valence_band_eV": 0.46, "below_conduction_band_eV": 0.9}, {"charges": "+1/0", "above_valence_band_eV": 0.91, "below_conduction_band_eV": 0.45}], "capture_of_a_carrier": {"check_of_the_relaxation_energy": {"method": "r²SCAN in VASP, on its own structures, corrected for each cell's size", "in_the_first_supercell_at_one_k_point_eV": 0.13, "in_128_atoms_with_four_k_points_eV": 0.13}, "charge_before": 2, "captures": "electron", "zero_phonon_line_eV": 0.9, "relaxation_energy_eV": 0.14, "mean_phonon_energy_meV": 22, "huang_rhys_factor": 6.6, "classical_barrier_to_nonradiative_capture_eV": 0.98, "emission_peak_if_radiative_eV": 0.75, "emission_width_at_300_K_eV": 0.21}}}, "DD-RSH-CAM": {"method": {"name": "DD-RSH-CAM supercell at one k-point, with the atoms relaxed from where r²SCAN left them after a search in PBEsol, and corrected for its size, with r²SCAN's changes of energy in a larger supercell of 128 atoms at four k-points", "program": "Our DFT code, after the semilocal runs in VASP 6.6.1, with our own scripts for the search, the relaxations and the size correction", "known_error": "As it's run here, against 9 measured levels of interstitials (all in Si or Ge), this method was 0.23 eV off on average, or 20% of the gap (54% at worst), and mostly too high, where guessing mid-gap is 26% off. Any that it didn't find in the gap (2) count as at its edge. That missed our pass mark, since it lacked over a fifth of the levels. It gave no value for 1 more. As it's run here, against 31 measured levels of 4d and 5d metals on a site (21 in Si or Ge), this method was 0.17 eV off on average, or 13% of the gap (32% at worst), and mostly too high, where guessing mid-gap is 25% off. Any that it didn't find in the gap (6) count as at its edge. That passed our mark. It gave no value for 2 more. The tests of the method as it's run here weren't blind: the calculation, and our rules for which values count, were refined after results on those cases had been seen, though nothing was fitted to them."}, "values": {"host_band_gap_eV": 1.57, "stable_charges": [3, 2, 1, 0], "transition_levels": [{"charges": "+3/+2", "above_valence_band_eV": 0.07, "below_conduction_band_eV": 1.5}, {"charges": "+2/+1", "above_valence_band_eV": 0.49, "below_conduction_band_eV": 1.08}, {"charges": "+1/0", "above_valence_band_eV": 0.91, "below_conduction_band_eV": 0.66}], "capture_of_a_carrier": {"check_of_the_relaxation_energy": {"method": "r²SCAN in VASP, on its own structures, corrected for each cell's size", "in_the_first_supercell_at_one_k_point_eV": 0.19, "in_128_atoms_with_four_k_points_eV": 0.15}, "charge_before": 0, "captures": "hole", "zero_phonon_line_eV": 0.91, "relaxation_energy_eV": 0.18, "mean_phonon_energy_meV": 24, "huang_rhys_factor": 7.5, "classical_barrier_to_nonradiative_capture_eV": 0.76, "emission_peak_if_radiative_eV": 0.73, "emission_width_at_300_K_eV": 0.23}}}}, "agreement": "The functionals r²SCAN, HSE06 and DD-RSH-CAM agree that this defect can turn positive (a donor level), but not on its charges: in r²SCAN it is stable at a charge of +2, +1 and 0; in HSE06 and DD-RSH-CAM at +3, +2, +1 and 0. A level counts here however deep it is, and needn't dope the crystal. Of the levels that can be compared, (+1/0) differs most: r²SCAN, HSE06 and DD-RSH-CAM put it 61%, 67% and 58% of the way up their gaps, and differ by 9% of the gap. These results aren't independent: the hybrids start from r²SCAN's structures and spins, or from each other's, and try no other charge, and r²SCAN takes HSE06's band edges.", "formation_energy_from_the_elements_in_mid_gap": {"about": "The guest comes from its element at 0 K, and any atom that it replaces returns to its own, so no compound limits their chemical potentials. The Fermi level is in the middle of HSE06's gap, and each method has its own lowest charge there. The elements have r²SCAN's structures and magnetic orders in each method, but for weak moments and moves worth under 0.05 eV, and any change that r²SCAN found in a larger supercell is added in each. Unless it's noted otherwise, the r²SCAN and rev-vdW-DF2 values are VASP's, shifted by our DFT code's difference from it on single points in r²SCAN. The HSE06 value comes from the same code and supercells as its levels, with no dispersion forces. The rev-vdW-DF2 value comes from single points in VASP on r²SCAN's structures and spins, at each charge within 0.5 eV of the lowest in r²SCAN. HSE06's and rev-vdW-DF2's formation energies haven't been checked against measurements. HSE06's value rests on elemental W, and a hybrid is poorly suited to a metal with partly filled d bands.", "r²SCAN": {"program": "VASP, shifted towards our DFT code", "charge": 1, "energy_eV": 5.01}, "HSE06": {"program": "our DFT code", "charge": 1, "energy_eV": 4.97, "by_charge_with_fermi_level_at_valence_band_top_eV": {"+3": 3.81, "+2": 3.84, "+1": 4.3, "0": 5.2}}, "rev-vdW-DF2": {"program": "VASP, shifted towards our DFT code", "charge": 1, "energy_eV": 4.95}, "agreement": {"on_the_sign": "they agree", "spread_eV": 0.06, "spread_as_percent_of_the_mean_size": 1}}, "explaining_quantities": {"about": "These are for the first supercell, and the charges that came out stable, except those whose energy is only an estimate. Each functional relaxes from the last one's structure, and stops once it's predicted to gain under 8 meV more (16 in r²SCAN, after its first step), so distances may be a few hundredths of an Å off its own minimum, or still the last one's. One k-point can split bonds that should be equal, by as much as 6% for a soft centre in a narrow gap, and so a splitting of that size doesn't show a real distortion. A guest's move off its site may be false too. Orbitals are Kohn–Sham ones at the supercell's one k-point, which misses the band edges, and count from that functional's own valence-band top with no correction for the cell's charge, so they aren't transition levels. The nearest atoms needn't all be bonded.", "host_band_edges_on_r²SCAN's_structure_with_the_mean_potentials_aligned": {"r²SCAN": {"valence_band_top_eV": 0.0, "conduction_band_bottom_eV": 0.93}, "HSE06": {"valence_band_top_eV": -0.17, "conduction_band_bottom_eV": 1.19}}, "host_static_permittivity_in_r²SCAN_principal_values": [13.6, 13.6, 13.6], "r²SCAN": {"moments_and_shares": "within VASP's atomic spheres", "by_charge": {"+2": {"nearest_atoms_Å": {"Ga": [2.55, 2.61, 2.67, 2.67], "As": [2.8, 2.8, 2.8, 2.85, 2.86, 2.92]}, "largest_move_of_a_host_atom_Å": 0.21, "the_cell's_moment_μB": 2, "moment_on_the_guest_μB": 1.34, "highest_filled_orbital": {"eV": 0.13, "percent_on_the_guest": 59}, "lowest_empty_orbital": {"eV": 0.7, "percent_on_the_guest": 60}}, "+1": {"nearest_atoms_Å": {"Ga": [2.51, 2.51, 2.68, 2.68], "As": [2.78, 2.85, 2.85, 2.86, 2.86, 2.89]}, "largest_move_of_a_host_atom_Å": 0.22, "the_cell's_moment_μB": 1, "moment_on_the_guest_μB": 0.69, "highest_filled_orbital": {"eV": 0.4, "percent_on_the_guest": 56}, "lowest_empty_orbital": {"eV": 1.04, "percent_on_the_guest": 61}}, "0": {"nearest_atoms_Å": {"Ga": [2.52, 2.53, 2.58, 2.58], "As": [2.85, 2.85, 2.86, 2.86, 2.86, 2.9]}, "largest_move_of_a_host_atom_Å": 0.11, "the_cell's_moment_μB": 0, "highest_filled_orbital": {"eV": 0.66, "percent_on_the_guest": 57}, "lowest_empty_orbital": {"eV": 1.76, "percent_on_the_guest": 13}}}}, "HSE06": {"moments_and_shares": "Hirshfeld's and Voronoi's, in our DFT code", "by_charge": {"+3": {"nearest_atoms_Å": {"Ga": [2.68, 2.68, 2.69, 2.69], "As": [2.79, 2.8, 2.8, 2.8, 2.81, 2.82]}, "largest_move_of_a_host_atom_Å": 0.23, "the_cell's_moment_μB": 3, "moment_on_the_guest_μB": 1.98, "highest_filled_orbital": {"eV": -0.32, "percent_on_the_guest": 3}, "lowest_empty_orbital": {"eV": 0.99, "percent_on_the_guest": 43}}, "+2": {"nearest_atoms_Å": {"Ga": [2.56, 2.64, 2.69, 2.7], "As": [2.78, 2.78, 2.79, 2.83, 2.84, 2.89]}, "largest_move_of_a_host_atom_Å": 0.24, "the_cell's_moment_μB": 2, "moment_on_the_guest_μB": 1.31, "highest_filled_orbital": {"eV": 0.07, "percent_on_the_guest": 41}, "lowest_empty_orbital": {"eV": 1.21, "percent_on_the_guest": 39}}, "+1": {"nearest_atoms_Å": {"Ga": [2.53, 2.53, 2.7, 2.7], "As": [2.77, 2.83, 2.83, 2.84, 2.84, 2.86]}, "largest_move_of_a_host_atom_Å": 0.24, "the_cell's_moment_μB": 1, "moment_on_the_guest_μB": 0.68, "highest_filled_orbital": {"eV": 0.38, "percent_on_the_guest": 38}, "lowest_empty_orbital": {"eV": 1.55, "percent_on_the_guest": 39}}, "0": {"nearest_atoms_Å": {"Ga": [2.53, 2.55, 2.6, 2.6], "As": [2.84, 2.84, 2.84, 2.85, 2.85, 2.88]}, "largest_move_of_a_host_atom_Å": 0.13, "the_cell's_moment_μB": 0, "highest_filled_orbital": {"eV": 0.65, "percent_on_the_guest": 39}, "lowest_empty_orbital": {"eV": 2.2, "percent_on_the_guest": 7}}}}, "DD-RSH-CAM": {"moments_and_shares": "Hirshfeld's and Voronoi's, in our DFT code", "by_charge": {"+3": {"nearest_atoms_Å": {"Ga": [2.68, 2.68, 2.69, 2.7], "As": [2.8, 2.8, 2.8, 2.8, 2.8, 2.82]}, "largest_move_of_a_host_atom_Å": 0.24, "the_cell's_moment_μB": 3, "moment_on_the_guest_μB": 2.03, "highest_filled_orbital": {"eV": -0.31, "percent_on_the_guest": 2}, "lowest_empty_orbital": {"eV": 1.05, "percent_on_the_guest": 42}}, "+2": {"nearest_atoms_Å": {"Ga": [2.56, 2.65, 2.69, 2.7], "As": [2.78, 2.78, 2.79, 2.83, 2.84, 2.88]}, "largest_move_of_a_host_atom_Å": 0.24, "the_cell's_moment_μB": 2, "moment_on_the_guest_μB": 1.35, "highest_filled_orbital": {"eV": 0.08, "percent_on_the_guest": 41}, "lowest_empty_orbital": {"eV": 1.26, "percent_on_the_guest": 38}}, "+1": {"nearest_atoms_Å": {"Ga": [2.53, 2.53, 2.7, 2.7], "As": [2.76, 2.83, 2.83, 2.83, 2.83, 2.86]}, "largest_move_of_a_host_atom_Å": 0.24, "the_cell's_moment_μB": 1, "moment_on_the_guest_μB": 0.7, "highest_filled_orbital": {"eV": 0.38, "percent_on_the_guest": 38}, "lowest_empty_orbital": {"eV": 1.57, "percent_on_the_guest": 38}}, "0": {"nearest_atoms_Å": {"Ga": [2.54, 2.56, 2.61, 2.61], "As": [2.83, 2.83, 2.83, 2.83, 2.84, 2.86]}, "largest_move_of_a_host_atom_Å": 0.14, "the_cell's_moment_μB": 0, "highest_filled_orbital": {"eV": 0.62, "percent_on_the_guest": 40}, "lowest_empty_orbital": {"eV": 2.29, "percent_on_the_guest": 8}}}}}, "structure": {"host": {"relaxed_in": "r²SCAN", "relaxed_by": "our DFT code", "cell": {"a": 5.668}, "sites": [["Ga", "4a", 0, 0, 0], ["As", "4c", 0.25, 0.25, 0.25]], "starting_structure": "a measured one from the Crystallography Open Database"}, "defect_in_r²SCAN": {"supercell_vectors_Å": [[-8.502, 0.0, 8.502], [0.0, 8.502, 8.502], [-8.502, 8.502, 0.0]], "the_16_nearest_atoms_from_the_guest_by_charge_Å": {"+2": [["Ga", -1.45, 1.51, -1.44], ["Ga", 1.47, 1.58, 1.47], ["Ga", -1.57, -1.52, 1.52], ["Ga", 1.53, -1.53, -1.57], ["As", -0.02, -0.02, 2.8], ["As", 2.8, -0.03, -0.02], ["As", 0.0, -2.8, 0.0], ["As", 0.03, -0.04, -2.85], ["As", -2.86, -0.04, 0.03], ["As", 0.01, 2.92, 0.01], ["Ga", 4.23, -1.45, 1.43], ["Ga", 1.43, -1.44, 4.23], ["Ga", 4.24, 1.44, -1.45], ["Ga", -1.45, 1.44, 4.24], ["Ga", 1.43, -4.25, 1.43], ["Ga", -1.44, -4.25, -1.44]], "+1": [["Ga", 1.44, 1.47, 1.44], ["Ga", -1.45, 1.45, -1.45], ["Ga", 1.57, -1.51, -1.57], ["Ga", -1.57, -1.51, 1.56], ["As", -0.01, -2.78, 0.0], ["As", -0.08, -0.05, 2.85], ["As", 2.85, -0.05, -0.07], ["As", 0.06, -0.05, -2.85], ["As", -2.86, -0.05, 0.06], ["As", -0.01, 2.89, 0.0], ["Ga", 1.42, -4.25, 1.41], ["Ga", 1.41, -1.45, 4.24], ["Ga", 4.24, -1.45, 1.41], ["Ga", -1.43, -4.25, -1.43], ["Ga", -1.47, 1.41, 4.24], ["Ga", 4.25, 1.41, -1.47]], "0": [["Ga", -1.45, 1.45, -1.46], ["Ga", 1.46, 1.45, 1.47], ["Ga", -1.48, -1.51, 1.48], ["Ga", 1.48, -1.51, -1.49], ["As", -2.85, -0.01, 0.02], ["As", 0.01, 2.85, 0.0], ["As", 2.86, -0.01, -0.03], ["As", 0.03, -0.02, -2.86], ["As", -0.02, -0.01, 2.86], ["As", 0.0, -2.9, -0.01], ["Ga", -1.42, 4.22, 1.43], ["Ga", 1.43, 4.23, -1.42], ["Ga", -4.24, 1.39, 1.45], ["Ga", -4.23, -1.45, -1.41], ["Ga", 4.24, 1.4, -1.44], ["Ga", 1.45, 1.39, -4.24]]}}}, "notes": {"on all the methods": ["Charges from +6 to −4 were calculated, in a supercell of 54 atoms whose images lie 12.0 Å apart. There, at one mean-value k-point, away from Γ, VASP relaxed 103 defect structures with PBEsol, and then, with r²SCAN, the best at each charge that the defect held. A relaxation stops, often at its first step in the second functional, once it is predicted to gain under 4 meV more in the first or 8 meV in the second (16 after its first step), and that gain is counted. One that runs out of steps may have up to 50 meV left. The size correction (after Kumagai and Oba) uses a static permittivity of 13.6. Of the structures in PBEsol, 48 began from random places, at charges of +3, +2, +1 and 0. Where PBEsol left other forms near the best there, the lowest few were relaxed in r²SCAN too. Last, eight in PBEsol began from the best structure of a nearby charge. That stage found no clearly lower state that is counted.", "Only its likeliest places and some random ones were calculated, so a lower one may have been missed.", "A guest that takes a host atom's site, and leaves that atom between the others, can count as this defect too, but the search often misses such forms. The values aren't compared with those of the two as separate defects, which may cost less.", "Only the nearest neighbours are listed, so longer bonds may be left out.", "Every value leaves out spin–orbit coupling, which in r²SCAN narrows the host's gap by 0.11 eV (11%). It is strong in the 5d shell of W, so any level or spin that involves that shell is less sure.", "The host was relaxed with its symmetry kept. On a coarser k-mesh that both codes took, VASP's gap with the supercell's PAW files differs from our DFT code's in HSE06 by −0.016 eV (−1.2%), and in DD-RSH-CAM by −0.075 eV (−4.7%). The conduction-band bottom is set by our DFT code's gap, so depths below it from VASP's cells would change by as much against VASP's own.", "DD-RSH-CAM's share of exact exchange comes from the electronic permittivity in r²SCAN, and wasn't made self-consistent. Fitted to the screening in the random-phase approximation on r²SCAN's bands, its inverse range is 1.20 Å⁻¹.", "The search can still miss a lower structure. In 91 settled defects of a random sample, twelve further random starting structures at each charge that they held lowered the least energy at some Fermi level by over 0.1 eV in 11, in r²SCAN's first supercell. The median of those falls was 0.4 eV (17% of the gap), and the largest 1.9 eV. Counting unstable charges too, 27 of 424 states fell by over 0.1 eV. This record's values include no such further random structures.", "To scale any error here, 0.1 eV is 7.4% of this crystal's gap in HSE06. The tests and other runs of ours that the methods' notes cite mostly used earlier builds of the programs."], "on r²SCAN": ["Aligned by the mean electrostatic potential, HSE06's valence-band top lies 0.17 eV below r²SCAN's, and its conduction-band bottom 0.25 eV above r²SCAN's, whose gap is 0.93 eV with the supercell's settings. Unless it is said below, a deep level stays put while those edges move, so its depth changes by that edge's shift.", "With r²SCAN, VASP also relaxed the states that are stable or nearly so in a larger supercell, of 128 atoms whose images lie 16.0 Å apart, and corrected them likewise. That changed their energies by −0.06 eV at +3, +0.05 eV at +2, +0.08 eV at +1 and +0.02 eV at 0. In that cell they and the perfect crystal were last relaxed with four k-points in place of one, which by itself changed their energies by up to 0.05 eV. The results include those changes, while the structures and the relaxation that follows a capture are the first cell's. Any other charge takes the change of the nearest one that was repeated. Counting from the valence-band top, the first cell alone gave (+2/+1) at 0.36 eV; (+1/0) at 0.89 eV.", "At a charge of +2, with two unpaired electrons and 80% of the atoms' spin on one W, it has 4 Ga at 2.55 to 2.67 Å and 6 As at 2.80 to 2.92 Å. At a charge of +1, with one unpaired electron and 78% of the atoms' spin on one W, it has 4 Ga at 2.51 to 2.68 Å and 6 As at 2.78 to 2.89 Å. At a charge of 0, it has 4 Ga at 2.52 to 2.58 Å and 6 As at 2.85 to 2.90 Å.", "At a charge of 0 the defect can capture a hole from the valence-band top, which frees 0.83 eV. The atoms then move, by 2.6 amu^½ Å in mass-weighted distance, and give 0.19 eV to phonons, so the emission peaks at 0.64 eV. Of that relaxation, 0.04 eV is the correction for the cell's size, mostly for the ions' polarisation beyond it. The motion and its forces are only those within the cell. By the forces that set off that motion, the phonons' mean energy is 20 meV, and so the Huang–Rhys factor is 9.3. That makes the band 0.14 eV wide at half its height in the cold, and 0.24 eV at 300 K. The two states' parabolas cross 0.56 eV up, which is the classical barrier to capture without light. Any error in HSE06's gap passes into these energies. Stiff modes rule the phonons' mean energy, so the Huang–Rhys factor is a lower bound. This isn't the light of a transition within W's own d or f shells, which wasn't calculated. In our tests of an earlier version of this method in GaN, emission peaks were 0.15 to 0.9 eV too low, or 4 to 26% of its gap.", "Where W has a partly filled d or f shell, its levels are less sure, since r²SCAN misplaces such a shell.", "With the Fermi level at the valence-band top, the formation energy is 7.03 eV at a charge of +6, 5.63 eV at +5, 7.53 eV at −1, 9.34 eV at −2, 11.46 eV at −3 and 13.71 eV at −4. By these runs those charges are never stable, and in a larger cell the defect may not keep them.", "The size correction reaches 2.5 eV in the first supercell, so the energy at a charge of +4 and +3 is less sure.", "The chemical potentials rest on energies at 0 K in r²SCAN, by our DFT code, of the elements, the host and any competing phases, each relaxed within its symmetry and searched for lower magnetic states in small cells. Those phases were picked from lists of known and predicted crystals by earlier calculations and learned potentials' estimates, so one may have been missed. Unmeasured cells that seem to be only the host with a little of the guest weren't counted."], "on HSE06": ["Our DFT code then relaxed the perfect cell and eleven of the defect's structures in HSE06, on the same lattice. The perfect cell's atoms hardly moved. The valence-band top is the perfect cell's highest level, moved by HSE06's step from its k-point to the true top, and the gap of 1.4 eV is HSE06's by our DFT code.", "At each structure's end our DFT code searched for a lower electronic state, with the net spin free. The atoms were held in that search, so it can miss a state that is lower only once they have moved. For the states that count it found none more than 0.03 eV lower.", "With r²SCAN, VASP also relaxed the states that are stable or nearly so in a larger supercell, of 128 atoms whose images lie 16.0 Å apart, and corrected them likewise. That changed their energies by −0.06 eV at +3, +0.05 eV at +2, +0.08 eV at +1 and +0.02 eV at 0. In that cell they and the perfect crystal were last relaxed with four k-points in place of one, which by itself changed their energies by up to 0.05 eV. HSE06 wasn't run in that cell, and its energies at those charges are given the same changes. Any other charge takes the change of the nearest one that was repeated.", "As the Fermi level rises through the gap, the defect's charge goes from +3 to +2, then +1, then 0. (+3/+2) lies 0.03 eV above the valence-band top and 1.33 eV below the conduction-band bottom. (+2/+1) lies 0.46 eV above the valence-band top and 0.90 eV below the conduction-band bottom. (+1/0) lies 0.91 eV above the valence-band top and 0.45 eV below the conduction-band bottom. No negative state was found to be stable in the gap.", "Counting from the valence-band top, the study from r²SCAN's energies, in the same gap, has (+2/+1) at 0.40 eV; (+1/0) at 0.83 eV.", "At a charge of +3, with three unpaired electrons and 66% of the atoms' spin on one W, it has 4 Ga at 2.68 Å and 6 As at 2.79 to 2.82 Å. At a charge of +2, with two unpaired electrons and 66% of the atoms' spin on one W, it has 4 Ga at 2.56 to 2.70 Å and 6 As at 2.78 to 2.89 Å. At a charge of +1, with one unpaired electron and 66% of the atoms' spin on one W, it has 4 Ga at 2.53 to 2.70 Å and 6 As at 2.77 to 2.86 Å. At a charge of 0, it has 4 Ga at 2.53 to 2.60 Å and 6 As at 2.84 to 2.88 Å.", "The defect's own relaxation in HSE06 gained 0.01 eV at +6, 0.00 eV at +5, 0.00 eV at +4, 0.02 eV at +3, 0.01 eV at +2, 0.01 eV at +1, 0.01 eV at 0, 0.01 eV at −1, 0.01 eV at −2, 0.02 eV at −3 and 0.12 eV at −4.", "At a charge of +2 the defect can capture an electron from the conduction-band bottom, which frees 0.90 eV. The atoms then move, by 2.1 amu^½ Å in mass-weighted distance, and give 0.14 eV to phonons, so the emission peaks at 0.75 eV. By the forces that set off that motion, the phonons' mean energy is 22 meV, and so the Huang–Rhys factor is 6.6. That makes the band 0.13 eV wide at half its height in the cold, and 0.21 eV at 300 K. The two states' parabolas cross 0.98 eV up, which is the classical barrier to capture without light. Any error in HSE06's gap passes into these energies. Stiff modes rule the phonons' mean energy, so the Huang–Rhys factor is a lower bound. This isn't the light of a transition within W's own d or f shells, which wasn't calculated. This hybrid's light, as it's calculated here, wasn't checked against measurement.", "Where W has a partly filled d or f shell, its levels are less sure, since its starting structures and spins come from semilocal functionals, and a hybrid too can misplace such a shell. That near the valence-band top, and at so high a charge, (+3/+2) may not lie in the gap at all, given the error of the correction for the cell's size."], "on DD-RSH-CAM": ["Our DFT code then relaxed the perfect cell and eleven of the defect's structures in DD-RSH-CAM, on the same lattice. The perfect cell's atoms hardly moved. The valence-band top is the perfect cell's highest level, moved by DD-RSH-CAM's step from its k-point to the true top, and the gap of 1.6 eV is DD-RSH-CAM's by our DFT code. DD-RSH-CAM's share of exact exchange falls from 100% at short range to 9% at long range, which is the inverse of the crystal's electronic permittivity, and is half way between at 0.4 Å.", "At each structure's end our DFT code searched for a lower electronic state, with the net spin free. The atoms were held in that search, so it can miss a state that is lower only once they have moved. For the states that count it found none more than 0.03 eV lower.", "With r²SCAN, VASP also relaxed the states that are stable or nearly so in a larger supercell, of 128 atoms whose images lie 16.0 Å apart, and corrected them likewise. That changed their energies by −0.06 eV at +3, +0.05 eV at +2, +0.08 eV at +1 and +0.02 eV at 0. In that cell they and the perfect crystal were last relaxed with four k-points in place of one, which by itself changed their energies by up to 0.05 eV. DD-RSH-CAM wasn't run in that cell, and its energies at those charges are given the same changes. Any other charge takes the change of the nearest one that was repeated.", "As the Fermi level rises through the gap, the defect's charge goes from +3 to +2, then +1, then 0. (+3/+2) lies 0.07 eV above the valence-band top and 1.50 eV below the conduction-band bottom. (+2/+1) lies 0.49 eV above the valence-band top and 1.08 eV below the conduction-band bottom. (+1/0) lies 0.91 eV above the valence-band top and 0.66 eV below the conduction-band bottom. No negative state was found to be stable in the gap.", "Counting from the valence-band top, the study from r²SCAN's energies, in HSE06's gap of 1.4 eV, has (+2/+1) at 0.40 eV; (+1/0) at 0.83 eV. That puts (+2/+1) 0.96 eV and (+1/0) 0.53 eV below HSE06's conduction-band bottom.", "At a charge of +3, with three unpaired electrons and 68% of the atoms' spin on one W, it has 4 Ga at 2.69 Å and 6 As at 2.80 Å. At a charge of +2, with two unpaired electrons and 67% of the atoms' spin on one W, it has 4 Ga at 2.56 to 2.70 Å and 6 As at 2.78 to 2.88 Å. At a charge of +1, with one unpaired electron and 68% of the atoms' spin on one W, it has 4 Ga at 2.53 to 2.70 Å and 6 As at 2.76 to 2.86 Å. At a charge of 0, it has 4 Ga at 2.54 to 2.61 Å and 6 As at 2.83 to 2.86 Å.", "The defect's own relaxation in DD-RSH-CAM gained 0.01 eV at +6, 0.00 eV at +5, 0.01 eV at +4, 0.04 eV at +3, 0.03 eV at +2, 0.03 eV at +1, 0.02 eV at 0, 0.03 eV at −1, 0.03 eV at −2, 0.05 eV at −3 and 0.04 eV at −4.", "At a charge of 0 the defect can capture a hole from the valence-band top, which frees 0.91 eV. The atoms then move, by 2.4 amu^½ Å in mass-weighted distance, and give 0.18 eV to phonons, so the emission peaks at 0.73 eV. Of that relaxation, 0.04 eV is the correction for the cell's size, mostly for the ions' polarisation beyond it. The motion and its forces are only those within the cell. By the forces that set off that motion, the phonons' mean energy is 24 meV, and so the Huang–Rhys factor is 7.5. That makes the band 0.15 eV wide at half its height in the cold, and 0.23 eV at 300 K. The two states' parabolas cross 0.76 eV up, which is the classical barrier to capture without light. Any error in DD-RSH-CAM's gap passes into these energies. Stiff modes rule the phonons' mean energy, so the Huang–Rhys factor is a lower bound. This isn't the light of a transition within W's own d or f shells, which wasn't calculated. This hybrid's light, as it's calculated here, wasn't checked against measurement.", "Where W has a partly filled d or f shell, its levels are less sure, since its starting structures and spins come from semilocal functionals, and a hybrid too can misplace such a shell. That near the valence-band top, and at so high a charge, (+3/+2) may not lie in the gap at all, given the error of the correction for the cell's size."]}, "run_times": ["HSE06 single point, with a search for lower states, in our DFT code (54 atoms): 16 s on one H100.", "HSE06 relaxation, with a search for lower states, in our DFT code (54 atoms): 10 s on one H100.", "HSE06 band edges of the host in our DFT code (2 atoms): 6 s on 16 vCPUs (AMD EPYC).", "HSE06 relaxation, with a search for lower states, in our DFT code, 12 runs (54 to 55 atoms): 13 to 28 s each on one H200.", "DD-RSH-CAM single point, with a search for lower states, in our DFT code (54 atoms): 23 s on one H100.", "DD-RSH-CAM relaxation, with a search for lower states, in our DFT code (54 atoms): 14 s on one H100.", "DD-RSH-CAM band edges of the host in our DFT code (2 atoms): 8 s on 16 vCPUs (AMD EPYC).", "DD-RSH-CAM relaxation, with a search for lower states, in our DFT code, 11 runs (55 atoms): 22 to 41 s each on one H200.", "HSE06 single point, with a search for lower states, in our DFT code (55 atoms): 23 s on one H200.", "DD-RSH-CAM single point, with a search for lower states, in our DFT code (55 atoms): 34 s on one H200.", "HSE06 single point of a reference in our DFT code (1 atoms): 14 s on 8 vCPUs (AMD EPYC).", "r²SCAN single point, with a search for lower states, in our DFT code, 4 runs (54 to 55 atoms): 32 to 97 s each on 8 vCPUs (AMD EPYC).", "r²SCAN single point of a reference in our DFT code (1 atoms): 4 s on 8 vCPUs (AMD EPYC).", "G₀W₀ of the host in our DFT code (2 atoms): 6 s on 16 vCPUs (AMD EPYC).", "G₀W₀ of a doped supercell in our DFT code (55 atoms): 51 s on 16 vCPUs (AMD EPYC)."]}